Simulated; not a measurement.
{"formula": "YBeF5", "space_group": "C2/c", "property": "effective masses", "method": {"name": "r²SCAN without spin–orbit coupling or phonons, as the bare bands' conductivity masses, averaged over each edge's carriers at 300 K", "program": "The DFT code and BoltzTraP2 26.3.1", "known_error": "We have no test on bands as narrow as its holes', whose masses depend strongly on the functional, and whose real carriers often hop as small polarons, while in our tests the electrons' masses of 12 semiconductors were 8% off HSE06's."}, "notes": ["A carrier's mass is the harmonic mean over directions.", "The distance to the next band is the least at one k-point, among the states within 0.1 eV of the edge.", "Coordinates of k are in the reciprocal axes of the conventional cell.", "The remaining notes are on the crystal's structure and ground state.", "The gap of a halide in r²SCAN is typically 25 to 35% too narrow, by our tests."], "structure": {"cell": {"a": 8.119, "b": 7.472, "c": 8.012, "beta": 118.07}, "sites": [["Y", "4c", 0.25, 0.25, 0], ["Be", "4e", 0, 0.1434, 0.25], ["F", "4e", 0, 0.665, 0.25], ["F", "8f", 0.0993, 0.2579, 0.1643], ["F", "8f", 0.146, 0.0204, 0.4074]], "relaxed_in": "r²SCAN", "starting_structure": "a calculated one from the Alexandria database"}, "values": {"electron_mass_mₑ": 0.64, "electron_masses_by_direction_mₑ": {"at 13° from the normal to the ab plane": 0.64, "across that direction": 0.65}, "electron_density_of_states_mass_mₑ": 0.64, "effective_density_of_conduction_states_at_300_K_per_cm3": 1.3e+19, "conduction_bottom_at": "Γ", "distance_to_the_next_conduction_band_eV": 0.58, "hole_mass_mₑ": 12, "hole_masses_by_direction_mₑ": {"at 12° from the normal to the bc plane": 8.3, "along b": 14, "at 12° from c": 17}, "hole_density_of_states_mass_mₑ": 17, "effective_density_of_valence_states_at_300_K_per_cm3": 1.8e+21, "valence_top_at": "zone-boundary point k = (0.5, 0.5, −0.5)", "distance_to_the_next_valence_band_eV": 0.0}, "ground_state": {"method": "r²SCAN", "program": "dft", "energy_above_hull_meV_per_atom": 71, "magnetic_order": "none"}, "run_times": {"this_property": ["r²SCAN single point with band energies, 5 runs (14 atoms, 45 k-points): from 9 s (bands at 74 k-points) to 19 s (bands at 296 k-points) on 16 vCPUs (Intel Xeon), summing to 68 s.", "BoltzTraP2, band interpolation and Boltzmann transport (14 atoms, 10 bands, 520 irreducible k-points): 6 s on 4 vCPUs (AMD EPYC).", "Together these used 19 vCPU-minutes."]}}